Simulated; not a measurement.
{"formula": "ScNbCo2Sb2", "space_group": "Pmn2_1", "property": "large polarons", "method": {"name": "r²SCAN, by Fröhlich's model and Feynman's solution of it, from the band masses, the Born charges and the vibrations at Γ", "program": "dft", "known_error": "In our tests on six simple semiconductors and halides, the electrons' coupling lay within 20% of the value that follows from measurements in five (listed by Devreese, arXiv:cond-mat/0004497) and was half of it in CuCl (whose measured phonon we took from memory), and holes, edges of d or f bands and compounds of Pb, Bi or Po weren't tested."}, "notes": ["Spin–orbit coupling is left out. Where an edge is made of the levels of Sb, other than s levels, it can change that carrier's mass severalfold, and the other values change with the mass.", "Masses are in electron masses, at the polar phonons' energy from each band edge, and α is the Fröhlich coupling. The model leaves out short-range forces, which can trap a carrier whatever its α.", "Here k is in the reciprocal vectors of the cell that is given.", "The remaining notes are on the crystal's structure and ground state.", "r²SCAN puts the magnetic metals Cr, Fe and Co too low in energy beside many of their compounds, so one that has been made can seem unstable, most of all where that element is among its competing phases."], "caution": "Some of these results are doubtful; see the notes after them.", "values": {"electron_frohlich_coupling": 0.466, "electron_polaron_binding_meV": 17, "electron_polaron_mass_m_e": 1.6, "hole_frohlich_coupling": 0.47, "hole_polaron_binding_meV": 17, "hole_polaron_mass_m_e": 1.3, "mean_longitudinal_polar_phonon_meV": 37}, "structure": {"cell": {"a": 4.23, "b": 8.453, "c": 5.98}, "sites": [["Sc", "2a", 0, 0.1239, 0], ["Nb", "2a", 0, 0.6253, 0.0172], ["Co", "2a", 0, 0.3851, 0.2729], ["Co", "2a", 0, 0.86, 0.2432], ["Sb", "2a", 0, 0.123, 0.4998], ["Sb", "2a", 0, 0.6274, 0.5187]], "relaxed_in": "r²SCAN", "starting_structure": "a calculated one from the Open Quantum Materials Database"}, "ground_state": {"method": "r²SCAN", "program": "dft", "energy_above_hull_meV_per_atom": 10, "magnetic_order": "none"}, "notes_on_the_results": {"notes": ["ε∞ is 17.89 and ε₀ is 27.4, and 1/ε∞ − 1/ε₀, as a mean over directions, is 0.0194. The longitudinal polar modes that screen most lie at about 37 meV.", "Electrons, at the zone-boundary point k = (0.5, 0, 0): the conductivity mass is 1.5, and α uses ⟨√m⟩² = 1.5, over 2 bands. Summed over the polar modes, α is 0.47, and with a mean phonon of 37 meV the length √(ħ/2mω) is 8.2 Å. The polaron is bound by 17.2 meV, and its mass is 1.6. Another valley at Γ, 0.07 eV further from the gap, is left out.", "Holes, at the zone-boundary point k = (0, 0.5, 0): the conductivity mass is 1.2, and α uses ⟨√m⟩² = 1.5. Summed over the polar modes, α is 0.47, and with a mean phonon of 37 meV the length √(ħ/2mω) is 8.2 Å. The polaron is bound by 17.3 meV, and its mass is 1.3. With the band's anisotropy, the coupling is taken to add to the polaron's mass as α = 0.66 would in a round band. By direction and band, the masses run from about 0.57 to 12 or more, so one mass stands for them only roughly.", "With so narrow a calculated gap, ε∞ and a light band's mass can be far off, and the polarons' values with them.", "The remaining notes are on the crystal's structure and ground state.", "The crystal lies 10 meV per atom above another structure of this formula, one from our own calculations in space group I-42d.", "Without spin–orbit coupling, a narrow gap in r²SCAN of a compound of Sb, Te, Hg or Tl can be too wide as well as too narrow."]}, "run_times": {"this_property": ["r²SCAN DFPT Γ-point phonons, permittivity and Born charges with their ground state (12 atoms, 108 k-points, further k-points of its own for the field's response): 1.8 min on 16 vCPUs (Intel Xeon).", "r²SCAN single point with band energies, 4 runs (12 atoms, 108 k-points): from 20 s (bands at 4 k-points) to 1.8 min (bands at 56 k-points) on 4 vCPUs (Intel Xeon), summing to 4.0 min.", "Together these used 44 vCPU-minutes."]}}